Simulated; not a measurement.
{"formula": "CoTe2", "space_group": "Pnnm", "property": "band gap", "method": {"name": "HSE06, without phonons or spin–orbit coupling", "program": "dft"}, "notes": ["HSE06 exaggerates a metal's splitting of the spins, and can make a half-metal of one that really has no such gap, or no moments.", "The calculation keeps the crystal's symmetry, so it could miss a gap that needs orbitals or charges to order, or atoms to pair.", "The remaining notes are on the crystal's structure and ground state.", "r²SCAN can give a metal moments that are too large, or that the real one lacks, and can choose the wrong order."], "caution": "Some of these results are doubtful; see the notes after them.", "structure": {"cell": {"a": 5.329, "b": 6.396, "c": 3.938}, "sites": [["Co", "2a", 0, 0, 0], ["Te", "4g", 0.2197, 0.3657, 0]], "relaxed_in": "r²SCAN", "starting_structure": "a measured one from the Crystallography Open Database"}, "values": {"band_gap_eV": 0.0, "gap_of_one_spin_eV": 1.36}, "measured": ["Measured: band gap 0 eV (a metal, no gap)."], "ground_state": {"method": "r²SCAN", "program": "dft", "energy_above_hull_meV_per_atom": 0, "band_gap_eV": 0.0, "band_gap_with_spin_orbit_eV": 0.0, "magnetic_order": "ferromagnetic"}, "notes_on_the_results": {"notes": ["It is a half-metal in HSE06: the minority spin has a gap of 1.36 eV, with the Fermi level about 0.7 eV above the gap's lower edge.", "In r²SCAN it is a half-metal too."], "on_the_method": {"known_error": "In our tests HSE06 and r²SCAN disagreed on which magnets are half-metals, as on Co₂MnSi and Co₂FeSi, and we have no test of one spin's gap against measurement."}}, "run_times": {"this_property": ["HSE06 single point with band energies, 2 runs (6 atoms, 128 k-points, bands at 9 k-points, spin-polarised): 2.5 to 5.1 min each on 16 vCPUs.", "PBEsol+U single point, 2 runs (6 atoms, 24 k-points, spin-polarised): 7 to 9 s each on 4 vCPUs (Intel Xeon).", "PBEsol+U search for the lowest filling of the orbitals (6 atoms, 24 k-points, spin-polarised, light settings): 10 s on 4 vCPUs (Intel Xeon).", "Together these used 2.1 vCPU-hours."]}}